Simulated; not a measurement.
{"material": "amorphous Al₇₀B₃₀ oxide", "family": "silicate glasses and oxynitrides", "design": {"base": "Al", "second": "B", "second_percent": 30, "third": null, "third_percent": 0, "fourth": null, "fourth_percent": 0, "nitrogen": 0}, "nominal_atomic_percent": {"Al": 28.0, "B": 12.0, "O": 60.0}, "method": "One cell of this glass, which learned potentials quenched from the melt and DFT then relaxed. One cell's values scatter about the glass's. Springs kept the hot anions from pairing. So fast a quench leaves more disorder than a real glass has, and the composition may really crystallise or unmix. VASP then calculated the cells in r²SCAN+rVV10 at one k-point, without spin. A cell counts as relaxed if no force is over 0.15 eV/Å. A learned potential proposes how the ions follow a strain or a field, and directions in which it slides are pinned. That can leave one cell's modulus a fifth too high. The moduli are Voigt's averages, an upper bound. Neighbours are counted within 1.32 times the cation's usual distance to its three nearest anions, and their means are over the cations. The mean bond length averages each kind of bond's median. The formation energy is from the elements' crystals and molecules, whose runs had their own cutoff and k-meshes, with no correction. The electrons' responses are plain r²SCAN's. The spectrum is of independent electrons on a finer mesh, with the empty bands raised by HSE06's shift. Tauc's line is fitted where α is 30,000 to 200,000 per cm, and no gap is given where it ends well below the cells' lowest transitions. The index is at 633 nm, from ε∞ in a finite field, with that spectrum's dispersion.", "check_against_measurements": {"summary": "Against measurements on dense films and bulk glasses of oxides and oxynitrides, this method's mean error, and its root-mean-square error in a change, were: density 1% low and 5% (45 cases); Young's modulus 18% low and 21% (29 cases); index 1% high and 3% (34 cases); dielectric constant κ 3% low and 37% (76 cases); Tauc gap 13% low and 23% (31 cases, and 1 with no value). Over amorphous materials of all sorts, they were 1% high and 2% for 50 bond lengths, and 1% high and 13% for 53 coordination numbers. No formation energy or thermal conductivity was compared.", "properties": {"density": {"bar": "met", "least_change_taken_as_resolved": "12%"}, "Young's modulus": {"bar": "missed, with an error in a change of 21% (23% among films), against a bar of 11% and 64% for predicting no change", "least_change_taken_as_resolved": "26%"}, "refractive index": {"bar": "missed, with an error in a change of 4.1% among films, against a bar of 3.5% and 19% for predicting no change", "least_change_taken_as_resolved": "7%"}, "dielectric constant κ": {"bar": "missed, with an error in a change of 37% (45% among films), against a bar of 15% and 90% for predicting no change", "least_change_taken_as_resolved": "57%"}, "Tauc gap": {"bar": "missed, with an error in a change of 23%, against a bar of 9% and 39% for predicting no change", "least_change_taken_as_resolved": "26%"}, "mean bond length": {"bar": "missed, with an error in a change of 2.7% among films, against a bar of 2% and 22% for predicting no change", "least_change_taken_as_resolved": "4%"}, "mean coordination number": {"bar": "missed, with an error in a change of 13% (15% among films), against a bar of 10% and 69% for predicting no change", "least_change_taken_as_resolved": "17%"}}}, "atoms_in_the_cell": {"Al": 28, "B": 12, "O": 60}, "density_g_per_cm3": 2.722, "youngs_modulus_gpa": 102.305, "mean_coordination": 4.1, "mean_bond_length_angstrom": 1.726, "formation_energy_ev_per_atom": -2.987, "static_dielectric_constant": 6.629, "refractive_index": 1.602, "tauc_gap_ev": 6.313, "bulk_modulus_gpa": 81.714, "shear_modulus_gpa": 39.612, "electronic_dielectric_constant": 2.534, "hse06_gap_between_levels_at_gamma_ev": 5.696, "failures": [], "structure_from_the_learned_potential": {"cubic_cell_side_angstrom": 10.404, "positions_angstrom": {"Al": [[10.059, 8.259, 5.803], [4.29, 3.625, 1.121], [7.95, 0.272, 10.314], [5.579, 4.7, 6.234], [0.217, 7.424, 8.492], [3.434, 8.793, 3.049], [9.781, 6.409, 2.606], [3.973, 6.512, 1.826], [4.361, 9.511, 6.375], [4.983, 1.861, 5.388], [2.219, 2.439, 7.119], [0.29, 4.198, 8.53], [3.154, 1.097, 1.915], [7.188, 8.397, 8.503], [1.951, 2.039, 9.972], [8.853, 6.069, 10.037], [8.885, 1.904, 3.04], [7.059, 5.08, 1.363], [6.361, 2.911, 3.404], [2.117, 9.014, 0.38], [1.724, 4.115, 2.318], [9.503, 2.972, 0.519], [6.569, 1.034, 7.882], [5.981, 0.34, 2.548], [2.193, 0.154, 5.09], [1.875, 5.816, 6.7], [1.524, 10.061, 7.95], [9.029, 5.576, 6.299]], "B": [[1.71, 2.257, 4.338], [8.56, 4.658, 3.818], [3.043, 7.976, 8.186], [4.146, 3.858, 8.78], [8.111, 10.03, 4.259], [7.932, 3.672, 7.257], [0.758, 8.678, 3.666], [5.489, 1.137, 0.088], [9.676, 8.438, 0.532], [3.953, 6.45, 4.742], [7.64, 8.299, 6.021], [6.15, 6.93, 0.055]], "O": [[9.267, 4.065, 7.463], [8.109, 3.384, 3.86], [3.52, 2.328, 6.023], [7.332, 4.84, 6.736], [4.095, 8.105, 7.391], [2.145, 6.924, 8.134], [10.133, 7.765, 3.734], [5.661, 6.571, 1.305], [9.24, 7.204, 1.051], [1.507, 4.17, 7.252], [8.97, 9.533, 0.711], [0.642, 5.417, 2.121], [4.599, 4.313, 9.969], [8.709, 7.474, 8.781], [3.355, 4.917, 1.974], [2.75, 10.283, 6.757], [7.389, 2.486, 7.38], [0.554, 3.201, 9.918], [7.061, 5.943, 10.129], [5.88, 3.975, 2.051], [8.131, 5.568, 2.84], [4.664, 1.822, 0.976], [6.581, 8.372, 6.818], [1.218, 1.709, 5.533], [1.623, 8.955, 2.682], [0.485, 8.39, 10.22], [8.529, 1.833, 10.128], [10.137, 2.55, 2.077], [8.444, 7.214, 5.902], [9.48, 5.117, 4.671], [3.221, 7.91, 1.159], [4.257, 10.089, 2.239], [4.572, 4.396, 7.604], [5.977, 8.001, 9.705], [0.185, 6.541, 6.64], [5.122, 6.026, 5.225], [5.509, 1.433, 9.198], [1.318, 1.32, 8.367], [6.945, 9.72, 3.665], [9.116, 0.456, 3.931], [2.601, 9.037, 9.019], [5.155, 1.559, 3.665], [6.309, 0.175, 0.671], [8.412, 9.366, 5.509], [8.638, 4.504, 0.555], [7.537, 10.129, 8.633], [3.971, 7.149, 3.493], [3.126, 2.872, 8.786], [3.671, 9.482, 4.711], [0.242, 8.934, 7.449], [2.176, 0.414, 0.522], [1.704, 3.513, 3.956], [7.264, 1.661, 2.434], [2.52, 2.775, 1.272], [5.85, 3.377, 5.106], [0.006, 5.773, 9.224], [2.268, 1.184, 3.552], [5.55, 0.506, 6.482], [2.738, 6.27, 5.309], [0.916, 9.255, 4.923]]}}, "structure_relaxed_by_dft": {"cubic_cell_side_angstrom": 10.403, "positions_angstrom": {"Al": [[10.06, 8.257, 5.812], [4.288, 3.631, 1.131], [7.948, 0.273, 10.316], [5.594, 4.698, 6.23], [0.218, 7.424, 8.498], [3.433, 8.796, 3.046], [9.77, 6.405, 2.597], [3.976, 6.513, 1.833], [4.341, 9.519, 6.371], [4.976, 1.865, 5.386], [2.218, 2.441, 7.121], [0.298, 4.192, 8.531], [3.15, 1.104, 1.921], [7.186, 8.395, 8.506], [1.952, 2.046, 9.975], [8.843, 6.059, 10.028], [8.882, 1.898, 3.04], [7.056, 5.081, 1.364], [6.362, 2.905, 3.404], [2.107, 9.019, 0.394], [1.73, 4.129, 2.322], [9.506, 2.974, 0.523], [6.569, 1.029, 7.871], [5.979, 0.333, 2.544], [2.178, 0.154, 5.089], [1.878, 5.822, 6.704], [1.514, 10.07, 7.962], [9.047, 5.568, 6.297]], "B": [[1.719, 2.275, 4.349], [8.567, 4.648, 3.82], [3.044, 7.982, 8.195], [4.153, 3.863, 8.783], [8.112, 10.009, 4.243], [7.947, 3.652, 7.244], [0.747, 8.684, 3.651], [5.487, 1.143, 0.083], [9.665, 8.433, 0.533], [3.962, 6.453, 4.746], [7.639, 8.28, 6.017], [6.141, 6.932, 0.053]], "O": [[9.282, 4.052, 7.461], [8.114, 3.372, 3.859], [3.515, 2.349, 6.014], [7.347, 4.824, 6.72], [4.095, 8.12, 7.396], [2.142, 6.926, 8.141], [10.127, 7.763, 3.714], [5.663, 6.571, 1.315], [9.229, 7.194, 1.044], [1.517, 4.175, 7.255], [8.964, 9.533, 0.713], [0.638, 5.415, 2.112], [4.582, 4.333, 9.98], [8.71, 7.481, 8.791], [3.362, 4.919, 1.998], [2.733, 10.287, 6.757], [7.403, 2.463, 7.36], [0.559, 3.208, 9.928], [7.052, 5.941, 10.123], [5.879, 3.968, 2.053], [8.126, 5.561, 2.84], [4.658, 1.831, 0.972], [6.587, 8.366, 6.822], [1.216, 1.72, 5.541], [1.62, 8.974, 2.669], [0.483, 8.386, 10.224], [8.542, 1.829, 10.127], [10.135, 2.551, 2.081], [8.451, 7.199, 5.914], [9.488, 5.114, 4.669], [3.215, 7.904, 1.161], [4.255, 10.093, 2.233], [4.601, 4.389, 7.606], [5.968, 8.005, 9.701], [0.198, 6.544, 6.633], [5.138, 6.028, 5.224], [5.512, 1.44, 9.188], [1.317, 1.335, 8.37], [6.944, 9.693, 3.644], [9.118, 0.439, 3.911], [2.595, 9.046, 9.028], [5.159, 1.552, 3.666], [6.306, 0.178, 0.671], [8.411, 9.347, 5.493], [8.628, 4.496, 0.554], [7.525, 10.127, 8.64], [3.969, 7.155, 3.497], [3.13, 2.874, 8.788], [3.656, 9.481, 4.709], [0.244, 8.935, 7.456], [2.171, 0.424, 0.525], [1.717, 3.531, 3.958], [7.261, 1.653, 2.434], [2.519, 2.786, 1.28], [5.854, 3.375, 5.1], [10.401, 5.767, 9.215], [2.276, 1.193, 3.56], [5.535, 0.507, 6.478], [2.749, 6.274, 5.32], [0.909, 9.252, 4.916]]}}, "run_times": ["melt and quench on the learned potential PET-MAD-S 1.6 (with VASP's single points, to correct its pressure), 6 runs (100 atoms): 6,063 to 6,949 s each on 4 vCPUs (AMD EPYC).", "r²SCAN+rVV10 relaxation in VASP, 6 runs (100 atoms): 169 to 636 s each on 16 vCPUs (AMD EPYC, Intel Xeon).", "r²SCAN response to a field in VASP, 4 runs (100 atoms): 489 to 1,079 s each on 16 vCPUs (AMD EPYC, Intel Xeon).", "r²SCAN+rVV10 force constants in VASP, 4 runs (100 atoms): 440 to 625 s each on 16 vCPUs (AMD EPYC, Intel Xeon).", "r²SCAN+rVV10 elastic constants in VASP, 6 runs (100 atoms): 573 to 1,056 s each on 16 vCPUs (AMD EPYC, Intel Xeon).", "HSE06 levels in VASP, 4 runs (100 atoms): 70 to 123 s each on 16 vCPUs (AMD EPYC, Intel Xeon).", "r²SCAN optical spectrum in VASP, 4 runs (100 atoms): 321 to 545 s each on 16 vCPUs (AMD EPYC)."]}